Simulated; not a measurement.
{"formula": "Ag3CrTi3S8", "space_group": "R-3m", "property": "plasma frequency and Fermi velocity", "method": {"name": "r²SCAN", "program": "The DFT code and BoltzTraP2 26.3.1", "known_error": "In our tests on 28 metals, its plasma frequencies missed the measured ones by 13% in the median and were mostly too high, most of all in the magnets Fe and FeSn, at 1.7 and 2.6 times the measured."}, "notes": ["BoltzTraP2 interpolated the bands from 231 irreducible k-points. The sums over the Fermi surface are at 300 K, without spin–orbit coupling. The plasma frequency is Drude's, unscreened. All electrons are taken to have one mean free path λ, which isn't calculated. Correlations that make electrons heavier are left out.", "These are the figures of the magnetic order that is given, and can change much with that order.", "The remaining notes are on the crystal's structure and ground state.", "Without a U, r²SCAN can turn an insulating sulfide or selenide with moments into a metal, as r²SCAN did GaV₄S₈ in our tests, though most such metals had no gap in HSE06 either.", "r²SCAN can give a metal moments that are too large, or that the real one lacks, and can choose the wrong order."], "values": {"plasma_frequency_eV": 1.65, "rms_fermi_velocity_1e5_m_per_s": 3.05, "resistivity_times_mean_free_path_1e-16_ohm_m2": 56.8, "lowest_plasma_frequency_eV": 0.58, "highest_plasma_frequency_eV": 1.97, "resistivity_times_mean_free_path_along_best_axis_1e-16_ohm_m2": 39.7, "resistivity_times_mean_free_path_along_worst_axis_1e-16_ohm_m2": 398, "spin_polarisation_of_current_percent": -100}, "structure": {"cell": {"a": 6.944, "c": 20.063}, "sites": [["Ag", "9d", 0.5, 0, 0.5], ["Cr", "3a", 0, 0, 0], ["Ti", "9e", 0.5, 0, 0], ["S", "6c", 0, 0, 0.2627], ["S", "18h", 0.1636, 0.8364, 0.0704]], "relaxed_in": "r²SCAN", "starting_structure": "a calculated one from the Alexandria database"}, "ground_state": {"method": "r²SCAN", "program": "dft", "energy_above_hull_meV_per_atom": 78, "magnetic_order": "ferrimagnetic"}, "notes_on_the_results": {"notes": ["The plasma frequency is 1.97 eV in the ab plane and 0.58 along c, with a root mean square of 1.65.", "The resistivity times λ is 39.7 × 10⁻¹⁶ Ω m² in the ab plane and 398 along c, with a harmonic mean of 56.8.", "The mean plasma frequency is 0.01 eV for the majority spin and 1.65 eV for the minority spin, which add in squares. In these sums the two spins have 0.00 and 0.21 states per eV and atom. With one relaxation time, the current's spin polarisation is 100%, in favour of the minority spin."]}, "run_times": {"this_property": ["r²SCAN single point with band energies, 5 runs (15 atoms, 400 k-points, spin-polarised): from 17 s (bands at 94 k-points) to 1.9 min (bands at 320 k-points) on 16 vCPUs, summing to 5.4 min.", "BoltzTraP2, band interpolation and Boltzmann transport, 3 runs (15 atoms, 9 bands): from 3 s (40 irreducible k-points) to 4 s (94 irreducible k-points) on 4 vCPUs (Intel Xeon), summing to 10 s.", "Together these used 87 vCPU-minutes."]}}